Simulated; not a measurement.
{"formula": "Tl3AsS4", "space_group": "Pnma", "property": "Bader charges", "method": {"name": "r²SCAN+rVV10, with Bader's analysis of the density", "program": "our DFT code", "known_error": "In our tests on over 100 crystals, our DFT code's and VASP's mean charges of an element differed by 0.01 e in the median, and by about 0.3 e at most, in perchlorates, where our DFT code's match a calculation with all the electrons."}, "notes": ["A Bader charge is not an oxidation state: in a salt it's usually smaller, and in an alloy it also counts how the atoms share the space.", "Our own script averages the atoms' charges, and gives any maximum of the density on a bond between two like atoms of a non-metal or metalloid to those atoms.", "The values leave out spin–orbit coupling.", "The remaining notes are on the crystal's structure and ground state.", "The gap in r²SCAN+rVV10 is typically 20 to 30% too narrow, by our tests."], "structure": {"cell": {"a": 8.889, "b": 10.781, "c": 9.083}, "sites": [["Tl", "4c", 0.1121, 0.25, 0.1098], ["Tl", "8d", 0.0633, 0.5485, 0.3045], ["As", "4c", 0.2187, 0.25, 0.5271], ["S", "4c", 0.1936, 0.25, 0.7674], ["S", "4c", 0.494, 0.25, 0.0674], ["S", "8d", 0.1565, 0.5854, 0.9644]], "relaxed_in": "r²SCAN+rVV10", "starting_structure": "a measured one from the Crystallography Open Database"}, "values": {"mean_charges_e": {"Tl": 0.62, "As": 1.17, "S": -0.76}, "mean_basin_volumes_Å3": {"Tl": 30.0, "As": 13.7, "S": 28.5}}, "ground_state": {"method": "r²SCAN+rVV10", "program": "our DFT code", "energy_above_hull_meV_per_atom": 0, "magnetic_order": "none"}, "run_times": {"this_property": ["Our DFT code, r²SCAN+rVV10 single point with Bader charges (32 atoms, 54 k-points): 25 s on 16 vCPUs (AMD EPYC)."]}}